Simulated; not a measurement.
{"material": "WSSe (Se–W–S from the bottom) on WSSe (S–W–Se from the bottom), antiparallel", "series": ["One layer on WSSe (S–W–Se from the bottom), antiparallel, on a common lattice: the upper layer changes", "WSSe (Se–W–S from the bottom) on one layer, antiparallel, on a common lattice: the lower layer changes", "Bilayers of one compound, trigonal prismatic (H), with a centre of inversion: the compound changes"], "method": "Plane-wave PAW DFT in VASP, with static nuclei and a dipole correction, for a free-standing stack. It's relaxed in r²SCAN+rVV10 at 380 eV and 12×12 k-points, and again in each of rev-vdW-DF2, optB86b-vdW and LDA, on that method's own lattice. The lattice is the lone layer's. HSE06-D3(BJ) gives single points on the r²SCAN+rVV10 structures, at 350 eV and 9×9 k-points. Levels are generalised Kohn–Sham ones, on the mesh and the lines of symmetry, or for HSE06 on its mesh and at the main method's edges and valleys. Spin–orbit coupling is left out unless it's named, and starts with spin were tried in r²SCAN+rVV10. Each layer's type of structure is assumed, and it may never have been made in that form. The whole upper layer is shifted along the cell's long diagonal, and at each shift only its mean place in the plane is held. Each stacking keeps its symmetry, which in the hollows is threefold. Barriers and stresses are read from a Fourier series through those energies and slopes. Real bilayers switch by moving their walls, so the barrier gives no coercive field. The FFT grids are set by hand, so that compared runs share them, and VASP warns wherever one is under its accurate size.", "definitions": "In the eclipsed stacking the facing anions lie over each other, and the hollow ones are a third and two thirds of the cell's long diagonal from it. A stacking's letters are its planes' sites from the bottom, with capitals for the anions and a space between layers. Two layers are parallel if the sites run the same way from the first plane of each to its second. The binding energy is against the layers alone on the same lattice, per area of one interface, and a spacing is between the facing planes of atoms.", "known_errors": ["Against measurements, r²SCAN+rVV10's mean absolute error, as a share of their mean, is 16% for the steps of BN's and four dichalcogenides' parallel stacks of 2 to 6 layers (chiefly Wang et al., arXiv:2108.07659, and Cao et al., arXiv:2407.20303; 14 values, mostly too low; 18% in changes between like cases, with 13 of 16 the right way; mark met); 2.8% for a BN bilayer's steps up to 1.7 GPa (arXiv:2609.30491; 5 values, mostly too high; 13% in changes between like cases, with 10 of 10 the right way; mark met); 6% for the splittings at K between the layers of WSe₂ (2 values; 36% in changes between like cases, with 1 of 1 the right way; mark met); 7% for bilayers' shear modes (10 values, mostly too low; 29% in changes between like cases, with 4 of 4 the right way; mark met); 6% for their breathing modes (7 values, mostly too low; 48% in changes between like cases, with 5 of 5 the right way; mark met); 51% for a shear wall's width in WS₂ (Weston et al., arXiv:1911.12664, who don't define it; 1 value, too high; mark missed); 0.3% for hexagonal layers' lattice constants, against their bulk crystals' (11 values, mostly too high; 2.2% in changes between like cases, with 53 of 53 the right way; mark met); 1.6% for the distances between layers' middles, against their bulk crystals' (13 values, mostly too high; 3.4% in changes between like cases, with 67 of 67 the right way; mark met). The marks are our own, and were set beforehand.", "Barriers and binding energies weren't checked against measurements. In an early sample of these bilayers, the bridge's energy differs from the RPA's by 6% (40 cases, and 30% at worst) in r²SCAN+rVV10, and by 77% (40 cases, mostly above, and 124% at worst) in HSE06-D3(BJ). Neither the RPA nor HSE06-D3(BJ) has its own spacings, on which that energy depends steeply.", "The LDA has no long-range dispersion. Its binding energies in an early sample of bilayers differ from r²SCAN+rVV10's by 34% (144 cases, mostly below, and 50% at worst).", "In an early sample, Quantum ESPRESSO differs from VASP by 7% (47 cases, mostly below, and at worst −9.9 against +1.9 mV) in the step, and 11% (56 cases, mostly below, and 18% at worst) in the bridge's energy. Each such percentage is the sum of the differences' sizes over the sum of the values'. A later case can differ by more than the sample's worst.", "A Janus layer's own step differs between the codes through Quantum ESPRESSO's potentials, which were made for PBE. In one MoSSe layer its step is 11% under VASP's with PseudoDojo's and 5% over with SG15's, while harder potentials move VASP's by under 2%.", "Band edges and gaps weren't checked against measurements. These methods' gaps, HSE06's included, are usually under a free layer's quasiparticle gap."], "layers_from_the_bottom": [{"layer": "WSSe (S–W–Se from the bottom)", "structure": "trigonal prismatic (H)", "r²SCAN+rVV10": {"own_lattice_constant_A": 3.237, "strain_percent": 0.0, "size_of_its_own_step_V": 0.716}}, {"layer": "WSSe (Se–W–S from the bottom)", "structure": "trigonal prismatic (H)", "r²SCAN+rVV10": {"own_lattice_constant_A": 3.237, "strain_percent": 0.0, "size_of_its_own_step_V": 0.716}}], "symmetry": "The pair has a centre of inversion at every shift, so no stacking has a dipole, and it isn't a sliding ferroelectric.", "lattice_constant_A": {"r²SCAN+rVV10": 3.237, "rev-vdW-DF2": 3.234, "optB86b-vdW": 3.232, "LDA": 3.191}, "binding_energy_in_the_lower_hollow_meV_per_A2": {"r²SCAN+rVV10": 22.2, "LDA": 13.51}, "stackings": {"first hollow": {"sites": "AbA BaB", "spacing_A": {"r²SCAN+rVV10": 3.296, "rev-vdW-DF2": 3.2, "optB86b-vdW": 3.212, "LDA": 3.087}, "upward_force_left_on_the_upper_layer_eV_per_A_per_cell": {"HSE06-D3(BJ)": -0.167}, "shear_mode_of_rigid_layers_per_cm": {"r²SCAN+rVV10": 16.1, "optB86b-vdW": 17.0, "LDA": 19.6}, "breathing_mode_of_rigid_layers_per_cm": {"r²SCAN+rVV10": 27.2, "rev-vdW-DF2": 28.3, "optB86b-vdW": 27.8, "LDA": 29.1}, "gap_eV": {"r²SCAN+rVV10": 1.564, "rev-vdW-DF2": 1.39, "rev-vdW-DF2 with spin–orbit coupling": 1.267, "optB86b-vdW": 1.409, "LDA": 1.362, "HSE06": 1.978}, "valence_and_conduction_edges_against_the_vacuum_above_eV": {"r²SCAN+rVV10": [-5.835, -4.271], "rev-vdW-DF2": [-5.883, -4.494], "rev-vdW-DF2 with spin–orbit coupling": [-5.798, -4.531], "optB86b-vdW": [-5.845, -4.436], "LDA": [-5.877, -4.515], "HSE06": [-6.046, -4.068]}, "their_places": {"r²SCAN+rVV10": ["Γ, with 50% and 50% on the layers from the bottom", "0.55 of the way from Γ to K, with 50% and 50% on the layers from the bottom"], "rev-vdW-DF2 with spin–orbit coupling": ["K, with 50% and 50% on the layers from the bottom", "0.55 of the way from Γ to K, with 50% and 50% on the layers from the bottom"], "HSE06": ["Γ, with 50% and 50% on the layers from the bottom", "0.55 of the way from Γ to K, with 50% and 50% on the layers from the bottom"]}}, "second hollow": {"sites": "AbA CbC", "energy_over_the_first_hollow_meV_per_cell": {"r²SCAN+rVV10": 25.74, "LDA": 41.75, "HSE06-D3(BJ)": 44.72}, "spacing_A": {"r²SCAN+rVV10": 3.442, "rev-vdW-DF2": 3.363, "optB86b-vdW": 3.377, "LDA": 3.333}, "upward_force_left_on_the_upper_layer_eV_per_A_per_cell": {"HSE06-D3(BJ)": -0.147}, "shear_mode_of_rigid_layers_per_cm": {"r²SCAN+rVV10": 9.1, "optB86b-vdW": 9.0, "LDA": 7.3}, "breathing_mode_of_rigid_layers_per_cm": {"r²SCAN+rVV10": 24.4, "rev-vdW-DF2": 24.8, "optB86b-vdW": 24.5, "LDA": 22.2}, "gap_eV": {"r²SCAN+rVV10": 1.659, "rev-vdW-DF2": 1.493, "rev-vdW-DF2 with spin–orbit coupling": 1.319, "optB86b-vdW": 1.512, "LDA": 1.523, "HSE06": 2.075}, "valence_and_conduction_edges_against_the_vacuum_above_eV": {"r²SCAN+rVV10": [-5.868, -4.209], "rev-vdW-DF2": [-5.924, -4.431], "rev-vdW-DF2 with spin–orbit coupling": [-5.793, -4.474], "optB86b-vdW": [-5.886, -4.374], "LDA": [-5.96, -4.437], "HSE06": [-6.083, -4.008]}, "their_places": {"r²SCAN+rVV10": ["Γ, with 50% and 50% on the layers from the bottom", "0.55 of the way from Γ to K, with 50% and 50% on the layers from the bottom"], "rev-vdW-DF2 with spin–orbit coupling": ["K, with 50% and 50% on the layers from the bottom", "0.55 of the way from Γ to K, with 50% and 50% on the layers from the bottom"], "HSE06": ["Γ, with 50% and 50% on the layers from the bottom", "K, with 50% and 50% on the layers from the bottom"]}}, "bridge": {"sites": "midway between the hollows", "energy_over_the_first_hollow_meV_per_cell": {"r²SCAN+rVV10": 24.05, "LDA": 34.46, "HSE06-D3(BJ)": 44.5}, "spacing_A": {"r²SCAN+rVV10": 3.449, "LDA": 3.31}, "upward_force_left_on_the_upper_layer_eV_per_A_per_cell": {"HSE06-D3(BJ)": -0.148}}, "eclipsed": {"sites": "AbA AcA", "energy_over_the_first_hollow_meV_per_cell": {"r²SCAN+rVV10": 68.14, "LDA": 70.29, "HSE06-D3(BJ)": 133.89}, "spacing_A": {"r²SCAN+rVV10": 3.857, "rev-vdW-DF2": 3.769, "optB86b-vdW": 3.777, "LDA": 3.775}, "upward_force_left_on_the_upper_layer_eV_per_A_per_cell": {"HSE06-D3(BJ)": -0.127}}}, "sliding_between_the_hollows": {"methods_agree_on_the_lower_hollow": "yes", "barrier_from_the_lower_hollow_meV_per_cell": {"r²SCAN+rVV10": 27.69, "LDA": 42.33}, "barrier_from_the_lower_hollow_meV_per_A2": {"r²SCAN+rVV10": 3.052, "LDA": 4.801}, "barrier_from_the_higher_hollow_meV_per_cell": {"r²SCAN+rVV10": 1.94, "LDA": 0.58}, "largest_shear_stress_out_of_the_lower_hollow_MPa": {"r²SCAN+rVV10": 612.0, "LDA": 914.0}}, "r²SCAN+rVV10_along_the_long_diagonal": {"shift_from_the_eclipsed_stacking_A": [0.0, 0.934, 1.869, 2.336, 2.803, 3.27, 3.737, 4.672], "energy_meV_per_cell": [68.14, 43.78, 0.0, 10.64, 24.05, 27.63, 25.74, 48.71], "spacing_A": [3.857, 3.623, 3.296, 3.362, 3.449, 3.463, 3.442, 3.663]}, "r²SCAN+rVV10_structure_in_the_first_hollow": {"cell_A": [[2.803, -1.6183, 0.0], [2.803, 1.6183, 0.0], [0.0, 0.0, 24.0]], "fractional_positions": {"S": "0.0000 0.0000 0.2966; 0.3333 0.3333 0.7034", "W": "0.3333 0.3333 0.3604; 0.0000 0.0000 0.6396", "Se": "0.0000 0.0000 0.4313; 0.3333 0.3333 0.5687"}}, "run_times": ["r²SCAN+rVV10 relaxation in VASP, 6 runs (3 to 6 atoms): 49 to 334 s each on 8 vCPUs (AMD EPYC, Intel Xeon).", "r²SCAN+rVV10 relaxation in VASP, 6 runs (6 atoms): 158 to 576 s each on 16 vCPUs (AMD EPYC, Intel Xeon).", "r²SCAN+rVV10 single point and bands in VASP, 2 runs (6 atoms): 121 to 141 s each on 16 vCPUs (AMD EPYC).", "r²SCAN+rVV10 single points in VASP, 2 runs (6 atoms): 413 to 620 s each on 8 vCPUs (Intel Xeon).", "rev-vdW-DF2 relaxation in VASP, 10 runs (3 to 6 atoms): 37 to 212 s each on 8 vCPUs (AMD EPYC, Intel Xeon).", "rev-vdW-DF2 single point and bands in VASP, 2 runs (6 atoms): 73 to 126 s each on 8 vCPUs (AMD EPYC).", "rev-vdW-DF2 single point and bands with spin–orbit coupling in VASP, 2 runs (6 atoms): 231 to 246 s each on 16 vCPUs (AMD EPYC, Intel Xeon).", "rev-vdW-DF2 single points in VASP, 2 runs (6 atoms): 169 to 215 s each on 8 vCPUs (AMD EPYC).", "optB86b-vdW relaxation in VASP, 10 runs (3 to 6 atoms): 33 to 274 s each on 8 vCPUs (AMD EPYC, Intel Xeon).", "optB86b-vdW single point and bands in VASP, 2 runs (6 atoms): 113 to 129 s each on 8 vCPUs (AMD EPYC).", "optB86b-vdW single points in VASP, 2 runs (6 atoms): 269 to 311 s each on 8 vCPUs (AMD EPYC).", "LDA relaxation in VASP, 10 runs (3 to 6 atoms): 24 to 261 s each on 8 vCPUs (AMD EPYC, Intel Xeon).", "LDA single point and bands in VASP, 2 runs (6 atoms): 66 to 108 s each on 8 vCPUs (AMD EPYC).", "LDA single points in VASP, 2 runs (6 atoms): 133 to 239 s each on 8 vCPUs (AMD EPYC).", "HSE06-D3(BJ) single point in VASP, 4 runs (6 atoms): 631 to 1,286 s each on 32 vCPUs (AMD EPYC, Intel Xeon).", "r²SCAN+rVV10 single points with spin in VASP, 2 runs (6 atoms): 444 to 552 s each on 8 vCPUs (AMD EPYC).", "r²SCAN+rVV10 single points of the layers, together and alone, in VASP, 2 runs (6 atoms): 156 to 291 s each on 8 vCPUs (AMD EPYC)."]}